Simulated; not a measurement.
{"formula": "C24H20BNa", "space_group": "I-42m", "property": "surface energy and band edges", "of": {"face": "(3 1 0)", "termination": "2 H (out of C2H4), with H (out of C2H4) at 0.47 Å, 2 C (out of C3H) at 0.76 Å, H at 1.31 Å, half a plane of C4H2 at 1.61 Å, CH (out of C2H) at 1.84 Å, CH at 1.97 Å, C (out of C2H) at 2.33 Å, half a plane of C4H2 at 2.69 Å, CH (out of C3H) at 3.36 Å, C2H3 (out of C2H4) at 3.60 Å, NaB at 3.87 Å, C2H2 (out of C2H4) at 4.11 Å and C3H at 4.36 Å beneath it as cut"}, "method": {"name": "r²SCAN+rVV10 on a slab", "program": "dft"}, "notes": ["The cut isn't flat, but goes round some atoms.", "The cut breaks no bond between nearest neighbours.", "The slab is bare and stoichiometric. A learned potential (PET-OMat) chose its cut and starting positions, from which r²SCAN+rVV10 relaxed it.", "The remaining notes are on the crystal's structure and ground state.", "The gap in r²SCAN+rVV10 is typically 20 to 30% too narrow, by our tests."], "caution": "Some of these results are doubtful; see the notes after them.", "structure": {"cell": {"a": 11.332, "c": 7.126}, "sites": [["Na", "2a", 0, 0, 0], ["B", "2b", 0, 0, 0.5], ["C", "8i", 0.0804, 0.0804, 0.3584], ["C", "8i", 0.2149, 0.2149, 0.0976], ["C", "16j", 0.0402, 0.1891, 0.2876], ["C", "16j", 0.1063, 0.2557, 0.1613], ["H", "8i", 0.2337, 0.2337, 0.499], ["H", "16j", 0.0445, 0.2231, 0.6661], ["H", "16j", 0.0732, 0.3401, 0.1123]], "relaxed_in": "r²SCAN+rVV10", "starting_structure": "a measured one from the Crystallography Open Database", "slab": {"atoms": 138, "thickness_A": 10.8, "surface_cell": {"a": 7.13, "b": 18.27, "gamma": 78.8}}}, "values": {"surface_energy_J_per_m2": null, "ionisation_energy_eV": null, "electron_affinity_eV": null}, "ground_state": {"method": "r²SCAN+rVV10", "program": "dft", "energy_above_hull_meV_per_atom": 142, "magnetic_order": "none"}, "notes_on_the_results": {"notes": ["More than 3.5 Å below the face, neighbouring atoms move 0.5 Å against each other as the slab relaxes, so it may no longer be a piece of this crystal. So its figures are unreliable, and none is given as a value.", "The remaining notes are on the crystal's structure and ground state.", "Its volume ends 7% smaller than in the measured structure from which it began. The calculation leaves out thermal and zero-point expansion."], "on_the_method": {"known_error": "None applies, since it gives no value."}}, "run_times": {"this_property": ["The learned potential PET-OMat, first guess at the structure, which DFT may not use (46 atoms): 17 s on 4 vCPUs (AMD EPYC).", "The learned potential PET-OMat, screening and relaxations of candidate slabs, 5 runs: from 15 s (at most 128 atoms) to 18 min (at most 200 atoms, 6 faces) on 16 vCPUs, summing to 39 min.", "r²SCAN+rVV10 relaxation in a fixed cell, 5 runs (cell with vacuum): from 32 s (92 atoms, 9 k-points, 6 steps) to 2.7 min (138 atoms, 3 k-points, 17 steps) on 16 vCPUs (AMD EPYC), summing to 5.4 min.", "r²SCAN+rVV10 single point, 8 runs: from 11 s (92 atoms, 4 k-points, cell with vacuum) to 50 s (138 atoms, 9 k-points, cell with vacuum) on 16 vCPUs (AMD EPYC), summing to 2.9 min.", "r²SCAN+rVV10 single point, 2 runs (46 atoms): 19 s (3×3×3 k-mesh) and 35 s (30 k-points) on 4 vCPUs (AMD EPYC).", "r²SCAN+rVV10 single point with band energies, 2 runs (138 atoms, cell with vacuum): 50 s (9 k-points, bands at 13 k-points) and 75 s (6 k-points, bands at 14 k-points) on 16 vCPUs (AMD EPYC).", "r²SCAN+rVV10 single point with band energies (46 atoms, 3×3×3 k-mesh, bands at 1 k-point): 15 s on 4 vCPUs (AMD EPYC).", "HSE06 single point with band energies (46 atoms, 3×3×3 k-mesh, bands at 5 k-points): 39 s on 16 vCPUs (AMD EPYC).", "HSE06 single point, 2 runs (92 atoms, 4 k-points, cell with vacuum): 50 to 73 s each on 16 vCPUs (AMD EPYC).", "Together these used 14 vCPU-hours.", "These runs were for 3 cuts of its faces together."]}}